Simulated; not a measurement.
{"formula": "ZrIn", "space_group": "P4/mmm", "property": "surface energy and work function", "of": {"face": "(1 0 1)", "termination": "ZrIn, with ZrIn at 2.57 Å beneath it as cut"}, "method": {"name": "r²SCAN on a slab", "program": "dft", "known_error": "In our r²SCAN tests, work functions were 0.2 eV too low on average and up to 0.7 (37 faces of 16 crystals), and five elements' mean surface energies within 21% of measurement; compounds' are untested."}, "notes": ["The surface stress is rough: in our test on one face of a metal, it went from 0.8 to 1.9 N/m with the mesh and the thickness.", "The cut breaks 23.4 Zr–In (3.14 Å), 5.8 In–In (3.15 Å) and 5.8 Zr–Zr (3.15 Å) bonds per nm², for the two new faces together.", "The slab is bare and stoichiometric. A learned potential (PET-OMat) chose its cut and starting positions, from which r²SCAN relaxed it. A reconstruction may have been missed, and no other thickness was tried."], "structure": {"cell": {"a": 3.146, "c": 4.432}, "sites": [["Zr", "1a", 0, 0, 0], ["In", "1d", 0.5, 0.5, 0.5]], "relaxed_in": "r²SCAN", "starting_structure": "a calculated one from the Materials Project", "slab": {"atoms": 12, "thickness_A": 15.4, "surface_cell": {"a": 3.15, "b": 5.44, "gamma": 90.0}}}, "values": {"surface_energy_J_per_m2": 1.34, "work_function_eV": 4.16, "tensile_surface_stress_averaged_over_directions_N_per_m": 1.7, "outer_atoms_move_out_from_slab_middle_A": {"Zr": -0.1, "In": 0.14}}, "ground_state": {"method": "r²SCAN", "program": "dft", "energy_above_hull_meV_per_atom": 0, "magnetic_order": "none"}, "run_times": {"this_property": ["The learned potential PET-OMat, first guess at the structure, which DFT may not use (2 atoms): 14 s on 4 vCPUs (AMD EPYC).", "The learned potential PET-OMat, screening and relaxations of candidate slabs, 3 runs (at most 112 atoms): from 17 s (1 face) to 38 s (12 faces) on 16 vCPUs, summing to 72 s.", "r²SCAN relaxation in a fixed cell (12 atoms, 84 k-points, cell with vacuum, 4 steps): 3 s on one H100 GPU.", "r²SCAN single point, 3 runs: from 15 s (4 atoms, 2,646 k-points) to 41 s (2 atoms, 4,680 k-points) on 4 vCPUs, summing to 94 s.", "r²SCAN relaxation in a fixed cell (8 atoms, 144 k-points, cell with vacuum, 5 steps): 22 s on 4 vCPUs (AMD EPYC).", "r²SCAN relaxation in a fixed cell, 2 runs (cell with vacuum): 41 s (20 atoms, 60 k-points, 5 steps) and 58 s (10 atoms, 108 k-points, 4 steps) on 16 vCPUs (Intel Xeon).", "r²SCAN single point, 4 runs: from 13 s (2 atoms, 4,860 k-points) to 64 s (10 atoms, 234 k-points, cell with vacuum) on 4 vCPUs, summing to 2.0 min.", "r²SCAN single point (20 atoms, 126 k-points, cell with vacuum): 32 s on 16 vCPUs (Intel Xeon).", "Together these used 71 vCPU-minutes and 3 s of an H100.", "These runs were for 4 cuts of its faces together."]}}